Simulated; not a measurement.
{"formula": "La3Co7C2", "space_group": "R-3m", "property": "plasma frequency and Fermi velocity", "method": {"name": "r²SCAN", "program": "The DFT code and BoltzTraP2 26.3.1", "known_error": "In our tests on 28 metals, its plasma frequencies missed the measured ones by 13% in the median and were mostly too high, most of all in the magnets Fe and FeSn, at 1.7 and 2.6 times the measured."}, "notes": ["BoltzTraP2 interpolated the bands from 1456 irreducible k-points. The sums over the Fermi surface are at 300 K, without spin–orbit coupling. The plasma frequency is Drude's, unscreened. All electrons are taken to have one mean free path λ, which isn't calculated. Correlations that make electrons heavier are left out.", "These are the figures of the magnetic order that is given, and can change much with that order.", "The remaining notes are on the crystal's structure and ground state.", "r²SCAN puts the magnetic metals Cr, Fe and Co too low in energy beside many of their compounds, so one that has been made can seem unstable, most of all where that element is among its competing phases.", "r²SCAN can give a metal moments that are too large, or that the real one lacks, and can choose the wrong order."], "values": {"plasma_frequency_eV": 1.38, "rms_fermi_velocity_1e5_m_per_s": 1.72, "resistivity_times_mean_free_path_1e-16_ohm_m2": 49.3, "lowest_plasma_frequency_eV": 0.88, "highest_plasma_frequency_eV": 1.58, "resistivity_times_mean_free_path_along_best_axis_1e-16_ohm_m2": 39.0, "resistivity_times_mean_free_path_along_worst_axis_1e-16_ohm_m2": 106}, "structure": {"cell": {"a": 5.151, "c": 21.217}, "sites": [["La", "3a", 0, 0, 0], ["La", "6c", 0, 0, 0.1444], ["Co", "3b", 0, 0, 0.5], ["Co", "18h", 0.1611, 0.8389, 0.394], ["C", "6c", 0, 0, 0.3295]], "relaxed_in": "r²SCAN", "starting_structure": "a calculated one, made by putting other elements into a structure from the Materials Project or the Crystallography Open Database and relaxing it with the learned potential PET-OMat"}, "ground_state": {"method": "r²SCAN", "program": "dft", "energy_above_hull_meV_per_atom": 151, "magnetic_order": "antiferromagnetic"}, "notes_on_the_results": {"notes": ["The plasma frequency is 1.58 eV in the ab plane and 0.88 along c, with a root mean square of 1.38. On their own k-mesh, these sums have 0.34 states per eV and atom at the Fermi level.", "The resistivity times λ is 39.0 × 10⁻¹⁶ Ω m² in the ab plane and 106 along c, with a harmonic mean of 49.3."]}, "run_times": {"this_property": ["r²SCAN single point with band energies, 18 runs (24 atoms, 392 k-points, spin-polarised): from 61 s (bands at 42 k-points) to 3.3 min (bands at 291 k-points) on 16 vCPUs (AMD EPYC), summing to 36 min.", "BoltzTraP2, band interpolation and Boltzmann transport, 5 runs (24 atoms, 22 bands): from 3 s (42 irreducible k-points) to 19 s (1,456 irreducible k-points) on 4 vCPUs (AMD EPYC), summing to 37 s.", "Together these used 9.7 vCPU-hours."]}}